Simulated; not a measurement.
{"material": "amorphous Hf₀.₇Nb₀.₃O₁.₈₄N₀.₂ on GaN", "family": "amorphous insulators on GaN and silicon carbide", "design": {"channel": "GaN", "host": "Hf", "guest": "Nb", "share": 0.3, "nitrogen": 0.1}, "what": "one periodic stack of amorphous Hf₀.₇Nb₀.₃O₁.₈₄N₀.₂ and GaN(0001), with two interfaces", "formula": "Ga120Hf24Nb10H18N128O70", "method": "Quenched from the melt with the learned potential PET-MAD, and partly relaxed in r²SCAN with the channel's inner planes held. The barriers use this stack's line-up, HSE06 edges for the channel, and dielectric-dependent PBE0 edges for the vibrating glass. The channel is two mirrored halves, whose backs are capped with hydrogen and face each other across a gap.", "check_against_measurements": {"summary": "Barriers for holes were compared with 18 photoemission values from three groups, mostly of simple oxides on GaN. A change of insulator within one group's values was 0.63 eV off, against 1.03 eV for predicting no change, but among the metal oxides alone it was hardly better than predicting no change. Barriers for electrons failed the same check (1.6 eV off, no better than no change), and oxynitrides, the interface's own dipole and the other properties are unchecked.", "properties": {"barrier for holes": {"bar": "missed, with an error in a change of 0.63 eV, where 0.5 was allowed and predicting no change gives 1.03", "least_change_taken_as_resolved": "0.65 eV"}}, "failed": {"barrier for electrons": "an error in a change of 1.63 eV, against a bar of 0.50 and 1.60 for predicting no change"}}, "known_limit": "Against 12 measured cases on GaN and SiC, ten of this method's conduction edges were within about 0.8 eV, as often high as low. MgO's was about 3 eV too low, and that of an oxide of Al and Ti 1.5 eV too high. So a change in the barrier for electrons between insulators was no better than predicting none.", "caveats": ["By our own rule, a cell is partly crystallised if its cations' strongest Bragg peak is over half a perfect crystal's. Glassy ones have 0.15 to 0.4 of it, and some lie between.", "The hybrid's gaps of these glasses can miss those of real films by about 2 eV either way. Silica's is 9.9 eV against a measured 8.9 (Afanas'ev and Stesmans, 2000), and MgO's barriers on GaN are 2.3 eV for holes and 0.1 for electrons, against a measured 1.2 and 2.8 (Supardan and colleagues, 2019)."], "against_photoemission": "This very pair wasn't compared. In the check's HfO₂ on GaN, the barrier for holes is 0.31 eV above the median of 2 series of measurements (whose values span 1.3 eV). Nitrogen moves the valence edge, and this design may miss by another amount.", "quench_ps": 13.8, "partly_crystallised": false, "strongest_bragg_peak_of_the_cations": 0.296, "barriers_ev": {"electrons": 1.069, "holes": 0.521}, "r2scan_gap_at_one_k_point_ev": 2.127, "largest_force_left_ev_angstrom": 0.425, "structure_from_learned_potential": {"lattice_angstrom": [[9.567, 5.524, 0.0], [-9.567, 5.524, 0.0], [0.0, 0.0, 44.396]], "sites_fractional": [["Ga", 0.0028, 0.5014, 0.6321], ["Ga", 0.17, 0.8364, 0.632], ["Ga", 0.0019, 0.0038, 0.6323], ["Ga", 0.1658, 0.3343, 0.6322], ["Ga", 0.3358, 0.6679, 0.6319], ["Ga", 0.3403, 0.1688, 0.6332], ["Ga", 0.5049, 0.5004, 0.6322], ["Ga", 0.6667, 0.8329, 0.6312], ["Ga", 0.5017, 0.9983, 0.632], ["Ga", 0.6699, 0.3272, 0.6297], ["Ga", 0.8348, 0.6693, 0.6301], ["Ga", 0.8338, 0.1642, 0.6297], ["N", 0.169, 0.6688, 0.6178], ["N", 0.3365, 0.0005, 0.6174], ["N", 0.1711, 0.1691, 0.6191], ["N", 0.335, 0.4993, 0.6186], ["N", 0.5006, 0.8325, 0.6174], ["N", 0.5046, 0.3335, 0.6169], ["N", 0.6682, 0.6677, 0.6168], ["N", 0.8346, 0.9979, 0.6167], ["N", 0.6664, 0.1603, 0.6161], ["N", 0.8356, 0.5007, 0.618], ["N", 0.0045, 0.8381, 0.6176], ["N", 0.0, 0.3345, 0.6171], ["Ga", 0.1672, 0.6674, 0.5736], ["Ga", 0.334, 0.0003, 0.5736], ["Ga", 0.1677, 0.167, 0.5741], ["Ga", 0.3337, 0.4999, 0.574], ["Ga", 0.5, 0.8335, 0.5734], ["Ga", 0.5001, 0.3331, 0.5734], ["Ga", 0.6664, 0.6666, 0.5731], ["Ga", 0.8335, 0.9993, 0.573], ["Ga", 0.666, 0.1652, 0.5726], ["Ga", 0.8339, 0.5001, 0.5734], ["Ga", 0.0013, 0.8346, 0.5735], ["Ga", 0.0002, 0.3338, 0.5732], ["N", 0.0, 0.5, 0.5591], ["N", 0.1667, 0.8333, 0.5591], ["N", 0.0, 0.0, 0.5591], ["N", 0.1667, 0.3333, 0.5591], ["N", 0.3333, 0.6667, 0.5591], ["N", 0.3333, 0.1667, 0.5591], ["N", 0.5, 0.5, 0.5591], ["N", 0.6667, 0.8333, 0.5591], ["N", 0.5, 0.0, 0.5591], ["N", 0.6667, 0.3333, 0.5591], ["N", 0.8333, 0.6667, 0.5591], ["N", 0.8333, 0.1667, 0.5591], ["Ga", 0.0, 0.5, 0.515], ["Ga", 0.1667, 0.8333, 0.515], ["Ga", 0.0, 0.0, 0.515], ["Ga", 0.1667, 0.3333, 0.515], ["Ga", 0.3333, 0.6667, 0.515], ["Ga", 0.3333, 0.1667, 0.515], ["Ga", 0.5, 0.5, 0.515], ["Ga", 0.6667, 0.8333, 0.515], ["Ga", 0.5, 0.0, 0.515], ["Ga", 0.6667, 0.3333, 0.515], ["Ga", 0.8333, 0.6667, 0.515], ["Ga", 0.8333, 0.1667, 0.515], ["N", 0.1667, 0.6667, 0.5006], ["N", 0.3333, 1.0, 0.5006], ["N", 0.1667, 0.1667, 0.5006], ["N", 0.3333, 0.5, 0.5006], ["N", 0.5, 0.8333, 0.5006], ["N", 0.5, 0.3333, 0.5006], ["N", 0.6667, 0.6667, 0.5006], ["N", 0.8333, 1.0, 0.5006], ["N", 0.6667, 0.1667, 0.5006], ["N", 0.8333, 0.5, 0.5006], ["N", 0.0, 0.8333, 0.5006], ["N", 1.0, 0.3333, 0.5006], ["Ga", 0.1667, 0.6667, 0.4565], ["Ga", 0.3333, 1.0, 0.4565], ["Ga", 0.1667, 0.1667, 0.4565], ["Ga", 0.3333, 0.5, 0.4565], ["Ga", 0.5, 0.8333, 0.4565], ["Ga", 0.5, 0.3333, 0.4565], ["Ga", 0.6667, 0.6667, 0.4565], ["Ga", 0.8333, 1.0, 0.4565], ["Ga", 0.6667, 0.1667, 0.4565], ["Ga", 0.8333, 0.5, 0.4565], ["Ga", 0.0, 0.8333, 0.4565], ["Ga", 1.0, 0.3333, 0.4565], ["N", 0.0, 0.5, 0.4421], ["N", 0.1667, 0.8333, 0.4421], ["N", 0.0, 0.0, 0.4421], ["N", 0.1667, 0.3333, 0.4421], ["N", 0.3333, 0.6667, 0.4421], ["N", 0.3333, 0.1667, 0.4421], ["N", 0.5, 0.5, 0.4421], ["N", 0.6667, 0.8333, 0.4421], ["N", 0.5, 0.0, 0.4421], ["N", 0.6667, 0.3333, 0.4421], ["N", 0.8333, 0.6667, 0.4421], ["N", 0.8333, 0.1667, 0.4421], ["Ga", 0.0, 0.5, 0.398], ["Ga", 0.1667, 0.8333, 0.398], ["Ga", 0.0, 0.0, 0.398], ["Ga", 0.1667, 0.3333, 0.398], ["Ga", 0.3333, 0.6667, 0.398], ["Ga", 0.3333, 0.1667, 0.398], ["Ga", 0.5, 0.5, 0.398], ["Ga", 0.6667, 0.8333, 0.398], ["Ga", 0.5, 0.0, 0.398], ["Ga", 0.6667, 0.3333, 0.398], ["Ga", 0.8333, 0.6667, 0.398], ["Ga", 0.8333, 0.1667, 0.398], ["N", 0.1667, 0.6667, 0.3836], ["N", 0.3333, 1.0, 0.3836], ["N", 0.1667, 0.1667, 0.3836], ["N", 0.3333, 0.5, 0.3836], ["N", 0.5, 0.8333, 0.3836], ["N", 0.5, 0.3333, 0.3836], ["N", 0.6667, 0.6667, 0.3836], ["N", 0.8333, 1.0, 0.3836], ["N", 0.6667, 0.1667, 0.3836], ["N", 0.8333, 0.5, 0.3836], ["N", 0.0, 0.8333, 0.3836], ["N", 1.0, 0.3333, 0.3836], ["H", 0.3333, 1.0, 0.3606], ["H", 0.1667, 0.1667, 0.3606], ["H", 0.3333, 0.5, 0.3606], ["H", 0.5, 0.8333, 0.3606], ["H", 0.6667, 0.6667, 0.3606], ["H", 0.6667, 0.1667, 0.3606], ["H", 0.8333, 0.5, 0.3606], ["H", 0.0, 0.8333, 0.3606], ["H", 1.0, 0.3333, 0.3606], ["Ga", 0.9887, 0.4958, 0.0009], ["Ga", 0.1632, 0.8393, 0.0022], ["Ga", 0.9945, 0.9927, 0.9981], ["Ga", 0.1614, 0.3294, 0.0003], ["Ga", 0.325, 0.6602, 0.0005], ["Ga", 0.3276, 0.1612, 0.9986], ["Ga", 0.4861, 0.4944, 0.9976], ["Ga", 0.6601, 0.8329, 0.9995], ["Ga", 0.4884, 0.9941, 0.0008], ["Ga", 0.6584, 0.3367, 0.0005], ["Ga", 0.8295, 0.6632, 0.0006], ["Ga", 0.8305, 0.1677, 0.0069], ["N", 0.1585, 0.6655, 0.013], ["N", 0.3316, 0.0018, 0.0166], ["N", 0.1596, 0.1598, 0.013], ["N", 0.3258, 0.4964, 0.0155], ["N", 0.4938, 0.8301, 0.0147], ["N", 0.4907, 0.3316, 0.0144], ["N", 0.659, 0.6637, 0.0118], ["N", 0.8289, 0.9988, 0.0141], ["N", 0.6601, 0.1658, 0.0124], ["N", 0.8247, 0.4972, 0.0162], ["N", 0.991, 0.8298, 0.016], ["N", 0.9962, 0.3332, 0.0156], ["Ga", 0.166, 0.6668, 0.0581], ["Ga", 0.3332, 0.001, 0.0594], ["Ga", 0.1661, 0.1652, 0.0576], ["Ga", 0.3333, 0.4996, 0.0586], ["Ga", 0.4992, 0.8327, 0.0585], ["Ga", 0.498, 0.3333, 0.058], ["Ga", 0.6652, 0.6654, 0.0574], ["Ga", 0.8334, 0.9982, 0.0588], ["Ga", 0.6643, 0.1668, 0.0588], ["Ga", 0.8323, 0.5, 0.0592], ["Ga", 0.9987, 0.833, 0.059], ["Ga", 0.0016, 0.3348, 0.0596], ["N", 0.0, 0.5, 0.0729], ["N", 0.1667, 0.8333, 0.0729], ["N", 0.0, 0.0, 0.0729], ["N", 0.1667, 0.3333, 0.0729], ["N", 0.3333, 0.6667, 0.0729], ["N", 0.3333, 0.1667, 0.0729], ["N", 0.5, 0.5, 0.0729], ["N", 0.6667, 0.8333, 0.0729], ["N", 0.5, 0.0, 0.0729], ["N", 0.6667, 0.3333, 0.0729], ["N", 0.8333, 0.6667, 0.0729], ["N", 0.8333, 0.1667, 0.0729], ["Ga", 0.0, 0.5, 0.117], ["Ga", 0.1667, 0.8333, 0.117], ["Ga", 0.0, 0.0, 0.117], ["Ga", 0.1667, 0.3333, 0.117], ["Ga", 0.3333, 0.6667, 0.117], ["Ga", 0.3333, 0.1667, 0.117], ["Ga", 0.5, 0.5, 0.117], ["Ga", 0.6667, 0.8333, 0.117], ["Ga", 0.5, 0.0, 0.117], ["Ga", 0.6667, 0.3333, 0.117], ["Ga", 0.8333, 0.6667, 0.117], ["Ga", 0.8333, 0.1667, 0.117], ["N", 0.1667, 0.6667, 0.1314], ["N", 0.3333, 1.0, 0.1314], ["N", 0.1667, 0.1667, 0.1314], ["N", 0.3333, 0.5, 0.1314], ["N", 0.5, 0.8333, 0.1314], ["N", 0.5, 0.3333, 0.1314], ["N", 0.6667, 0.6667, 0.1314], ["N", 0.8333, 1.0, 0.1314], ["N", 0.6667, 0.1667, 0.1314], ["N", 0.8333, 0.5, 0.1314], ["N", 0.0, 0.8333, 0.1314], ["N", 1.0, 0.3333, 0.1314], ["Ga", 0.1667, 0.6667, 0.1755], ["Ga", 0.3333, 1.0, 0.1755], ["Ga", 0.1667, 0.1667, 0.1755], ["Ga", 0.3333, 0.5, 0.1755], ["Ga", 0.5, 0.8333, 0.1755], ["Ga", 0.5, 0.3333, 0.1755], ["Ga", 0.6667, 0.6667, 0.1755], ["Ga", 0.8333, 1.0, 0.1755], ["Ga", 0.6667, 0.1667, 0.1755], ["Ga", 0.8333, 0.5, 0.1755], ["Ga", 0.0, 0.8333, 0.1755], ["Ga", 1.0, 0.3333, 0.1755], ["N", 0.0, 0.5, 0.1899], ["N", 0.1667, 0.8333, 0.1899], ["N", 0.0, 0.0, 0.1899], ["N", 0.1667, 0.3333, 0.1899], ["N", 0.3333, 0.6667, 0.1899], ["N", 0.3333, 0.1667, 0.1899], ["N", 0.5, 0.5, 0.1899], ["N", 0.6667, 0.8333, 0.1899], ["N", 0.5, 0.0, 0.1899], ["N", 0.6667, 0.3333, 0.1899], ["N", 0.8333, 0.6667, 0.1899], ["N", 0.8333, 0.1667, 0.1899], ["Ga", 0.0, 0.5, 0.234], ["Ga", 0.1667, 0.8333, 0.234], ["Ga", 0.0, 0.0, 0.234], ["Ga", 0.1667, 0.3333, 0.234], ["Ga", 0.3333, 0.6667, 0.234], ["Ga", 0.3333, 0.1667, 0.234], ["Ga", 0.5, 0.5, 0.234], ["Ga", 0.6667, 0.8333, 0.234], ["Ga", 0.5, 0.0, 0.234], ["Ga", 0.6667, 0.3333, 0.234], ["Ga", 0.8333, 0.6667, 0.234], ["Ga", 0.8333, 0.1667, 0.234], ["N", 0.1667, 0.6667, 0.2484], ["N", 0.3333, 1.0, 0.2484], ["N", 0.1667, 0.1667, 0.2484], ["N", 0.3333, 0.5, 0.2484], ["N", 0.5, 0.8333, 0.2484], ["N", 0.5, 0.3333, 0.2484], ["N", 0.6667, 0.6667, 0.2484], ["N", 0.8333, 1.0, 0.2484], ["N", 0.6667, 0.1667, 0.2484], ["N", 0.8333, 0.5, 0.2484], ["N", 0.0, 0.8333, 0.2484], ["N", 1.0, 0.3333, 0.2484], ["H", 0.3333, 1.0, 0.2714], ["H", 0.1667, 0.1667, 0.2714], ["H", 0.3333, 0.5, 0.2714], ["H", 0.5, 0.8333, 0.2714], ["H", 0.6667, 0.6667, 0.2714], ["H", 0.6667, 0.1667, 0.2714], ["H", 0.8333, 0.5, 0.2714], ["H", 0.0, 0.8333, 0.2714], ["H", 1.0, 0.3333, 0.2714], ["Nb", 0.8106, 0.4641, 0.9335], ["O", 0.6497, 0.8628, 0.9579], ["O", 0.6798, 0.2916, 0.6707], ["O", 0.6702, 0.9988, 0.7195], ["Nb", 0.9356, 0.3108, 0.8931], ["O", 0.8605, 0.7023, 0.6714], ["O", 0.5366, 0.946, 0.8472], ["O", 0.1418, 0.8413, 0.8688], ["Hf", 0.0056, 0.8194, 0.9349], ["Hf", 0.1876, 0.5196, 0.7006], ["Nb", 0.2133, 0.2857, 0.8601], ["O", 0.7345, 0.997, 0.8046], ["O", 0.6356, 0.6761, 0.7853], ["Hf", 0.4718, 0.7544, 0.8654], ["Hf", 0.2468, 0.7344, 0.7619], ["O", 0.8893, 0.1564, 0.923], ["N", 0.4729, 0.3728, 0.7348], ["O", 0.5936, 0.2094, 0.8478], ["Nb", 0.4209, 0.2145, 0.7621], ["O", 0.8264, 0.1664, 0.8639], ["O", 0.9142, 0.8651, 0.7832], ["O", 0.4426, 0.9617, 0.9602], ["O", 0.6041, 0.6763, 0.8584], ["O", 0.0905, 0.4973, 0.917], ["Hf", 0.0742, 0.9643, 0.7542], ["O", 0.3818, 0.6062, 0.8307], ["O", 0.1646, 0.9234, 0.9662], ["O", 0.3837, 0.3535, 0.8426], ["O", 0.0263, 0.5272, 0.6737], ["O", 0.6583, 0.5008, 0.9101], ["O", 0.6466, 0.3718, 0.9596], ["O", 0.4702, 0.1697, 0.9068], ["Hf", 0.9839, 0.1853, 0.7021], ["O", 0.5417, 0.1737, 0.7212], ["O", 0.0545, 0.6422, 0.8215], ["O", 0.8102, 0.5377, 0.789], ["O", 0.8288, 0.1532, 0.6713], ["N", 0.8821, 0.8491, 0.8991], ["O", 0.1782, 0.7864, 0.9257], ["Hf", 0.5258, 0.9708, 0.8009], ["O", 0.9867, 0.1681, 0.782], ["O", 0.5226, 0.3728, 0.7922], ["Hf", 0.5066, 0.5616, 0.7491], ["Hf", 0.5064, 0.811, 0.7056], ["N", 0.1728, 0.5369, 0.7834], ["O", 0.0121, 0.4631, 0.8622], ["O", 0.3656, 0.1717, 0.9573], ["Nb", 0.6968, 0.1663, 0.7024], ["O", 0.6318, 0.9078, 0.9008], ["O", 0.1329, 0.3389, 0.674], ["O", 0.3613, 0.8525, 0.7249], ["Nb", 0.9466, 0.7021, 0.8024], ["O", 0.4409, 0.4676, 0.9568], ["N", 0.5245, 0.1455, 0.7845], ["Hf", 0.8953, 0.1859, 0.8188], ["O", 0.92, 0.6263, 0.9029], ["O", 0.5398, 0.8495, 0.7675], ["O", 0.2293, 0.1681, 0.7742], ["Hf", 0.9472, 0.6212, 0.703], ["O", 0.3959, 0.6559, 0.9051], ["Hf", 0.6664, 0.3341, 0.8122], ["Nb", 0.1739, 0.5497, 0.826], ["O", 0.8649, 0.6582, 0.9597], ["O", 0.1901, 0.8604, 0.6743], ["O", 0.9706, 0.8025, 0.7223], ["O", 0.3323, 0.6493, 0.9594], ["O", 0.3737, 0.4721, 0.7825], ["O", 0.9781, 0.0184, 0.6745], ["Hf", 0.8087, 0.9584, 0.9255], ["O", 0.927, 0.0085, 0.7313], ["N", 0.1277, 0.3464, 0.8291], ["O", 0.1185, 0.3127, 0.8937], ["O", 0.6643, 0.7534, 0.728], ["O", 0.3485, 0.3681, 0.9014], ["O", 0.3752, 0.6139, 0.7276], ["Hf", 0.5167, 0.5296, 0.8198], ["O", 0.9194, 0.4439, 0.9626], ["N", 0.3779, 0.1663, 0.6748], ["O", 0.8665, 0.2646, 0.7215], ["Hf", 0.2576, 0.462, 0.9293], ["O", 0.7604, 0.4868, 0.7133], ["Nb", 0.3178, 0.0054, 0.9293], ["O", 0.5301, 0.4928, 0.6724], ["Hf", 0.5612, 0.3613, 0.6955], ["O", 0.6618, 0.8247, 0.673], ["N", 0.7683, 0.3097, 0.9075], ["O", 0.5023, 0.9828, 0.6755], ["Hf", 0.8337, 0.8416, 0.6968], ["O", 0.1473, 0.3325, 0.9603], ["Hf", 0.7472, 0.6323, 0.8743], ["Nb", 0.0259, 0.9106, 0.8669], ["O", 0.4209, 0.9317, 0.903], ["O", 0.828, 0.303, 0.8055], ["Hf", 0.1153, 0.655, 0.8893], ["O", 0.27, 0.0399, 0.7335], ["O", 0.672, 0.4923, 0.841], ["O", 0.1668, 0.0108, 0.9114], ["O", 0.1358, 0.3437, 0.7301], ["Hf", 0.1666, 0.3409, 0.7753], ["Hf", 0.5988, 0.1051, 0.8815], ["Hf", 0.7375, 0.8796, 0.7694], ["O", 0.3425, 0.669, 0.6741], ["Hf", 0.4693, 0.8203, 0.9348], ["O", 0.1054, 0.8044, 0.7716], ["Hf", 0.4789, 0.3456, 0.9284], ["Nb", 0.3404, 0.0046, 0.696], ["N", 0.8997, 0.7683, 0.8407], ["O", 0.1015, 0.6077, 0.7271], ["O", 0.1003, 0.0956, 0.8502], ["O", 0.9354, 0.9427, 0.9582], ["O", 0.3295, 0.8287, 0.8002], ["O", 0.2645, 0.6951, 0.8596]]}, "structure_after_r2scan": {"lattice_angstrom": [[9.567, 5.524, 0.0], [-9.567, 5.524, 0.0], [0.0, 0.0, 44.396]], "sites_fractional": [["Ga", 0.0045, 0.5034, 0.6333], ["Ga", 0.1715, 0.8378, 0.6321], ["Ga", 0.0032, 0.005, 0.632], ["Ga", 0.1678, 0.3369, 0.6326], ["Ga", 0.3377, 0.6693, 0.6322], ["Ga", 0.3422, 0.1704, 0.6332], ["Ga", 0.5073, 0.5018, 0.6315], ["Ga", 0.6691, 0.8345, 0.6316], ["Ga", 0.504, 0.0002, 0.6322], ["Ga", 0.6715, 0.3289, 0.6302], ["Ga", 0.8369, 0.6714, 0.6311], ["Ga", 0.8346, 0.165, 0.6301], ["N", 0.1707, 0.6698, 0.6181], ["N", 0.3385, 0.0015, 0.6173], ["N", 0.1727, 0.1714, 0.619], ["N", 0.3371, 0.5012, 0.6185], ["N", 0.5027, 0.834, 0.6176], ["N", 0.5066, 0.3346, 0.6166], ["N", 0.6711, 0.6703, 0.6168], ["N", 0.8356, 0.9996, 0.6166], ["N", 0.6682, 0.1623, 0.6161], ["N", 0.8376, 0.5028, 0.6185], ["N", 0.0061, 0.8393, 0.6176], ["N", 0.0009, 0.3361, 0.6176], ["Ga", 0.1673, 0.6673, 0.574], ["Ga", 0.3342, 0.0004, 0.5738], ["Ga", 0.1679, 0.1675, 0.5743], ["Ga", 0.3339, 0.5001, 0.5741], ["Ga", 0.5004, 0.8337, 0.5737], ["Ga", 0.5004, 0.3332, 0.5734], ["Ga", 0.6672, 0.6672, 0.5733], ["Ga", 0.8334, 0.9995, 0.5732], ["Ga", 0.6663, 0.1655, 0.5728], ["Ga", 0.8343, 0.5006, 0.5739], ["Ga", 0.0013, 0.8347, 0.5737], ["Ga", 0.0003, 0.3342, 0.5737], ["N", 0.0, 0.5, 0.5591], ["N", 0.1667, 0.8333, 0.5591], ["N", 0.0, 0.0, 0.5591], ["N", 0.1667, 0.3333, 0.5591], ["N", 0.3333, 0.6667, 0.5591], ["N", 0.3333, 0.1667, 0.5591], ["N", 0.5, 0.5, 0.5591], ["N", 0.6667, 0.8333, 0.5591], ["N", 0.5, 0.0, 0.5591], ["N", 0.6667, 0.3333, 0.5591], ["N", 0.8333, 0.6667, 0.5591], ["N", 0.8333, 0.1667, 0.5591], ["Ga", 0.0, 0.5, 0.515], ["Ga", 0.1667, 0.8333, 0.515], ["Ga", 0.0, 0.0, 0.515], ["Ga", 0.1667, 0.3333, 0.515], ["Ga", 0.3333, 0.6667, 0.515], ["Ga", 0.3333, 0.1667, 0.515], ["Ga", 0.5, 0.5, 0.515], ["Ga", 0.6667, 0.8333, 0.515], ["Ga", 0.5, 0.0, 0.515], ["Ga", 0.6667, 0.3333, 0.515], ["Ga", 0.8333, 0.6667, 0.515], ["Ga", 0.8333, 0.1667, 0.515], ["N", 0.1667, 0.6667, 0.5006], ["N", 0.3333, 1.0, 0.5006], ["N", 0.1667, 0.1667, 0.5006], ["N", 0.3333, 0.5, 0.5006], ["N", 0.5, 0.8333, 0.5006], ["N", 0.5, 0.3333, 0.5006], ["N", 0.6667, 0.6667, 0.5006], ["N", 0.8333, 1.0, 0.5006], ["N", 0.6667, 0.1667, 0.5006], ["N", 0.8333, 0.5, 0.5006], ["N", 0.0, 0.8333, 0.5006], ["N", 1.0, 0.3333, 0.5006], ["Ga", 0.1667, 0.6667, 0.4565], ["Ga", 0.3333, 1.0, 0.4565], ["Ga", 0.1667, 0.1667, 0.4565], ["Ga", 0.3333, 0.5, 0.4565], ["Ga", 0.5, 0.8333, 0.4565], ["Ga", 0.5, 0.3333, 0.4565], ["Ga", 0.6667, 0.6667, 0.4565], ["Ga", 0.8333, 1.0, 0.4565], ["Ga", 0.6667, 0.1667, 0.4565], ["Ga", 0.8333, 0.5, 0.4565], ["Ga", 0.0, 0.8333, 0.4565], ["Ga", 1.0, 0.3333, 0.4565], ["N", 0.0, 0.5, 0.4421], ["N", 0.1667, 0.8333, 0.4421], ["N", 0.0, 0.0, 0.4421], ["N", 0.1667, 0.3333, 0.4421], ["N", 0.3333, 0.6667, 0.4421], ["N", 0.3333, 0.1667, 0.4421], ["N", 0.5, 0.5, 0.4421], ["N", 0.6667, 0.8333, 0.4421], ["N", 0.5, 0.0, 0.4421], ["N", 0.6667, 0.3333, 0.4421], ["N", 0.8333, 0.6667, 0.4421], ["N", 0.8333, 0.1667, 0.4421], ["Ga", 0.0, 0.5, 0.398], ["Ga", 0.1667, 0.8333, 0.398], ["Ga", 0.0, 0.0, 0.398], ["Ga", 0.1667, 0.3333, 0.398], ["Ga", 0.3333, 0.6667, 0.398], ["Ga", 0.3333, 0.1667, 0.398], ["Ga", 0.5, 0.5, 0.398], ["Ga", 0.6667, 0.8333, 0.398], ["Ga", 0.5, 0.0, 0.398], ["Ga", 0.6667, 0.3333, 0.398], ["Ga", 0.8333, 0.6667, 0.398], ["Ga", 0.8333, 0.1667, 0.398], ["N", 0.1667, 0.6667, 0.3836], ["N", 0.3333, 1.0, 0.3836], ["N", 0.1667, 0.1667, 0.3836], ["N", 0.3333, 0.5, 0.3836], ["N", 0.5, 0.8333, 0.3836], ["N", 0.5, 0.3333, 0.3836], ["N", 0.6667, 0.6667, 0.3836], ["N", 0.8333, 1.0, 0.3836], ["N", 0.6667, 0.1667, 0.3836], ["N", 0.8333, 0.5, 0.3836], ["N", 0.0, 0.8333, 0.3836], ["N", 1.0, 0.3333, 0.3836], ["H", 0.3333, 1.0, 0.3606], ["H", 0.1667, 0.1667, 0.3606], ["H", 0.3333, 0.5, 0.3606], ["H", 0.5, 0.8333, 0.3606], ["H", 0.6667, 0.6667, 0.3606], ["H", 0.6667, 0.1667, 0.3606], ["H", 0.8333, 0.5, 0.3606], ["H", 0.0, 0.8333, 0.3606], ["H", 1.0, 0.3333, 0.3606], ["Ga", 0.9876, 0.4918, 0.001], ["Ga", 0.1659, 0.8406, 0.0015], ["Ga", 0.9959, 0.9913, 0.9974], ["Ga", 0.1635, 0.3291, 0.0002], ["Ga", 0.3272, 0.6593, 0.0014], ["Ga", 0.3329, 0.1623, 0.9979], ["Ga", 0.4909, 0.4944, 0.9975], ["Ga", 0.6625, 0.8352, 0.9999], ["Ga", 0.4918, 0.9948, 0.0014], ["Ga", 0.6676, 0.3392, 0.9983], ["Ga", 0.8351, 0.6634, 0.0001], ["Ga", 0.8345, 0.1735, 0.005], ["N", 0.1593, 0.6647, 0.0124], ["N", 0.3338, 0.0024, 0.0166], ["N", 0.1631, 0.1596, 0.0123], ["N", 0.3297, 0.4953, 0.0154], ["N", 0.4946, 0.8294, 0.0153], ["N", 0.4967, 0.3324, 0.0136], ["N", 0.6635, 0.6651, 0.0113], ["N", 0.8325, 0.0027, 0.0135], ["N", 0.6626, 0.1666, 0.0126], ["N", 0.8272, 0.4987, 0.0167], ["N", 0.9941, 0.8307, 0.0158], ["N", 0.0019, 0.3336, 0.0164], ["Ga", 0.1655, 0.6667, 0.0578], ["Ga", 0.3334, 0.0013, 0.0593], ["Ga", 0.1665, 0.1649, 0.0572], ["Ga", 0.3334, 0.499, 0.0586], ["Ga", 0.4993, 0.8328, 0.0588], ["Ga", 0.4992, 0.3333, 0.0574], ["Ga", 0.6659, 0.6653, 0.0571], ["Ga", 0.834, 0.9995, 0.0583], ["Ga", 0.6649, 0.1674, 0.0583], ["Ga", 0.832, 0.5, 0.0593], ["Ga", 0.9988, 0.833, 0.0588], ["Ga", 0.0017, 0.3344, 0.0597], ["N", 0.0, 0.5, 0.0729], ["N", 0.1667, 0.8333, 0.0729], ["N", 0.0, 0.0, 0.0729], ["N", 0.1667, 0.3333, 0.0729], ["N", 0.3333, 0.6667, 0.0729], ["N", 0.3333, 0.1667, 0.0729], ["N", 0.5, 0.5, 0.0729], ["N", 0.6667, 0.8333, 0.0729], ["N", 0.5, 0.0, 0.0729], ["N", 0.6667, 0.3333, 0.0729], ["N", 0.8333, 0.6667, 0.0729], ["N", 0.8333, 0.1667, 0.0729], ["Ga", 0.0, 0.5, 0.117], ["Ga", 0.1667, 0.8333, 0.117], ["Ga", 0.0, 0.0, 0.117], ["Ga", 0.1667, 0.3333, 0.117], ["Ga", 0.3333, 0.6667, 0.117], ["Ga", 0.3333, 0.1667, 0.117], ["Ga", 0.5, 0.5, 0.117], ["Ga", 0.6667, 0.8333, 0.117], ["Ga", 0.5, 0.0, 0.117], ["Ga", 0.6667, 0.3333, 0.117], ["Ga", 0.8333, 0.6667, 0.117], ["Ga", 0.8333, 0.1667, 0.117], ["N", 0.1667, 0.6667, 0.1314], ["N", 0.3333, 1.0, 0.1314], ["N", 0.1667, 0.1667, 0.1314], ["N", 0.3333, 0.5, 0.1314], ["N", 0.5, 0.8333, 0.1314], ["N", 0.5, 0.3333, 0.1314], ["N", 0.6667, 0.6667, 0.1314], ["N", 0.8333, 1.0, 0.1314], ["N", 0.6667, 0.1667, 0.1314], ["N", 0.8333, 0.5, 0.1314], ["N", 0.0, 0.8333, 0.1314], ["N", 1.0, 0.3333, 0.1314], ["Ga", 0.1667, 0.6667, 0.1755], ["Ga", 0.3333, 1.0, 0.1755], ["Ga", 0.1667, 0.1667, 0.1755], ["Ga", 0.3333, 0.5, 0.1755], ["Ga", 0.5, 0.8333, 0.1755], ["Ga", 0.5, 0.3333, 0.1755], ["Ga", 0.6667, 0.6667, 0.1755], ["Ga", 0.8333, 1.0, 0.1755], ["Ga", 0.6667, 0.1667, 0.1755], ["Ga", 0.8333, 0.5, 0.1755], ["Ga", 0.0, 0.8333, 0.1755], ["Ga", 1.0, 0.3333, 0.1755], ["N", 0.0, 0.5, 0.1899], ["N", 0.1667, 0.8333, 0.1899], ["N", 0.0, 0.0, 0.1899], ["N", 0.1667, 0.3333, 0.1899], ["N", 0.3333, 0.6667, 0.1899], ["N", 0.3333, 0.1667, 0.1899], ["N", 0.5, 0.5, 0.1899], ["N", 0.6667, 0.8333, 0.1899], ["N", 0.5, 0.0, 0.1899], ["N", 0.6667, 0.3333, 0.1899], ["N", 0.8333, 0.6667, 0.1899], ["N", 0.8333, 0.1667, 0.1899], ["Ga", 0.0, 0.5, 0.234], ["Ga", 0.1667, 0.8333, 0.234], ["Ga", 0.0, 0.0, 0.234], ["Ga", 0.1667, 0.3333, 0.234], ["Ga", 0.3333, 0.6667, 0.234], ["Ga", 0.3333, 0.1667, 0.234], ["Ga", 0.5, 0.5, 0.234], ["Ga", 0.6667, 0.8333, 0.234], ["Ga", 0.5, 0.0, 0.234], ["Ga", 0.6667, 0.3333, 0.234], ["Ga", 0.8333, 0.6667, 0.234], ["Ga", 0.8333, 0.1667, 0.234], ["N", 0.1667, 0.6667, 0.2484], ["N", 0.3333, 1.0, 0.2484], ["N", 0.1667, 0.1667, 0.2484], ["N", 0.3333, 0.5, 0.2484], ["N", 0.5, 0.8333, 0.2484], ["N", 0.5, 0.3333, 0.2484], ["N", 0.6667, 0.6667, 0.2484], ["N", 0.8333, 1.0, 0.2484], ["N", 0.6667, 0.1667, 0.2484], ["N", 0.8333, 0.5, 0.2484], ["N", 0.0, 0.8333, 0.2484], ["N", 1.0, 0.3333, 0.2484], ["H", 0.3333, 1.0, 0.2714], ["H", 0.1667, 0.1667, 0.2714], ["H", 0.3333, 0.5, 0.2714], ["H", 0.5, 0.8333, 0.2714], ["H", 0.6667, 0.6667, 0.2714], ["H", 0.6667, 0.1667, 0.2714], ["H", 0.8333, 0.5, 0.2714], ["H", 0.0, 0.8333, 0.2714], ["H", 1.0, 0.3333, 0.2714], ["Nb", 0.8375, 0.4647, 0.9327], ["O", 0.6449, 0.867, 0.9593], ["O", 0.684, 0.2946, 0.6709], ["O", 0.6662, 0.9972, 0.7224], ["Nb", 0.9348, 0.3057, 0.8937], ["O", 0.8678, 0.7088, 0.6721], ["O", 0.5389, 0.9373, 0.8499], ["O", 0.1367, 0.8327, 0.8722], ["Hf", 0.0159, 0.8179, 0.934], ["Hf", 0.1929, 0.5288, 0.7024], ["Nb", 0.2247, 0.3065, 0.8591], ["O", 0.7244, 0.0172, 0.8028], ["O", 0.6249, 0.6873, 0.7896], ["Hf", 0.4645, 0.7439, 0.8667], ["Hf", 0.2828, 0.7565, 0.7638], ["O", 0.8824, 0.1355, 0.9179], ["N", 0.4611, 0.3724, 0.732], ["O", 0.5842, 0.1872, 0.8386], ["Nb", 0.4174, 0.2152, 0.7583], ["O", 0.817, 0.1761, 0.8621], ["O", 0.9005, 0.8749, 0.7816], ["O", 0.4459, 0.9645, 0.961], ["O", 0.6051, 0.6714, 0.8585], ["O", 0.0311, 0.4818, 0.9211], ["Hf", 0.0701, 0.974, 0.7552], ["O", 0.3599, 0.5633, 0.84], ["O", 0.1693, 0.9304, 0.9662], ["O", 0.3845, 0.3333, 0.8407], ["O", 0.0301, 0.5334, 0.6749], ["O", 0.6783, 0.5092, 0.909], ["O", 0.6565, 0.38, 0.9582], ["O", 0.4683, 0.1797, 0.9029], ["Hf", 0.9888, 0.1935, 0.7014], ["O", 0.5402, 0.1772, 0.7206], ["O", 0.0419, 0.6376, 0.8214], ["O", 0.8144, 0.5549, 0.7851], ["O", 0.8265, 0.1491, 0.6716], ["N", 0.8863, 0.8448, 0.8992], ["O", 0.2014, 0.7951, 0.9272], ["Hf", 0.5214, 0.9995, 0.8055], ["O", 0.9838, 0.1757, 0.781], ["O", 0.5426, 0.4075, 0.7863], ["Hf", 0.5122, 0.5568, 0.752], ["Hf", 0.5107, 0.8089, 0.7051], ["N", 0.1876, 0.5536, 0.7851], ["O", 0.0222, 0.4706, 0.8641], ["O", 0.379, 0.1783, 0.9566], ["Nb", 0.6948, 0.1627, 0.7026], ["O", 0.6087, 0.844, 0.9033], ["O", 0.1383, 0.3473, 0.6739], ["O", 0.3723, 0.8616, 0.7236], ["Nb", 0.9518, 0.7141, 0.8013], ["O", 0.4474, 0.4688, 0.9561], ["N", 0.5359, 0.1703, 0.7813], ["Hf", 0.8926, 0.1988, 0.817], ["O", 0.9372, 0.6336, 0.9037], ["O", 0.5078, 0.8452, 0.7726], ["O", 0.2291, 0.1763, 0.7732], ["Hf", 0.9556, 0.6303, 0.7048], ["O", 0.3339, 0.6514, 0.9044], ["Hf", 0.6764, 0.3535, 0.8065], ["Nb", 0.1634, 0.5489, 0.8268], ["O", 0.8894, 0.6527, 0.9607], ["O", 0.1934, 0.8625, 0.6741], ["O", 0.9747, 0.8104, 0.7228], ["O", 0.3376, 0.6441, 0.9602], ["O", 0.3713, 0.4767, 0.7844], ["O", 0.9805, 0.0206, 0.6734], ["Hf", 0.7993, 0.938, 0.9256], ["O", 0.9398, 0.0235, 0.7288], ["N", 0.1194, 0.3412, 0.8279], ["O", 0.1333, 0.3433, 0.895], ["O", 0.6644, 0.758, 0.7304], ["O", 0.3677, 0.3864, 0.9009], ["O", 0.3835, 0.619, 0.729], ["Hf", 0.512, 0.5233, 0.8213], ["O", 0.8864, 0.3937, 0.9678], ["N", 0.3804, 0.1682, 0.6744], ["O", 0.8651, 0.266, 0.7209], ["Hf", 0.2753, 0.4612, 0.931], ["O", 0.7654, 0.4954, 0.7142], ["Nb", 0.328, 0.0148, 0.9291], ["O", 0.5426, 0.4982, 0.6711], ["Hf", 0.57, 0.3692, 0.6954], ["O", 0.6664, 0.8275, 0.6735], ["N", 0.761, 0.3059, 0.9061], ["O", 0.5103, 0.9888, 0.6752], ["Hf", 0.841, 0.8492, 0.6978], ["O", 0.1483, 0.3305, 0.9598], ["Hf", 0.7563, 0.6371, 0.8726], ["Nb", 0.0326, 0.9171, 0.8678], ["O", 0.4448, 0.9514, 0.904], ["O", 0.8467, 0.3337, 0.8046], ["Hf", 0.1349, 0.6579, 0.8906], ["O", 0.27, 0.0429, 0.733], ["O", 0.6774, 0.49, 0.84], ["O", 0.1728, 0.0119, 0.912], ["O", 0.1355, 0.3537, 0.7303], ["Hf", 0.1666, 0.3459, 0.7754], ["Hf", 0.6013, 0.1224, 0.8778], ["Hf", 0.7158, 0.8785, 0.7717], ["O", 0.3476, 0.6717, 0.6743], ["Hf", 0.4603, 0.8187, 0.9355], ["O", 0.1039, 0.8202, 0.7729], ["Hf", 0.5019, 0.3548, 0.9269], ["Nb", 0.3425, 0.0069, 0.6958], ["N", 0.9079, 0.7854, 0.8399], ["O", 0.1178, 0.6267, 0.7284], ["O", 0.1126, 0.112, 0.8561], ["O", 0.9284, 0.9287, 0.9581], ["O", 0.3243, 0.8717, 0.8003], ["O", 0.2673, 0.7104, 0.8544]]}, "definitions": "The barrier for holes is the channel's valence edge less the insulator's, and that for electrons is the insulator's conduction edge less the channel's. By our own rule, the glass's valence edge passes over one filled level for every 20 anions, which in oxides usually puts it 0.2 to 0.7 eV under the highest, and with nitrogen can put it further. Its conduction edge passes over up to as many empty levels that are spread over fewer than ten atoms.", "run_times": ["r²SCAN and HSE06 on the channel's crystal (4 atoms): 11 s on 16 vCPUs (Intel Xeon).", "melt, quench and vibrations of the glass with PET-MAD, 6 runs (101 atoms): 1,010 to 2,439 s each on 4 vCPUs (AMD EPYC, Intel Xeon).", "r²SCAN relaxation of the glass in the DFT code, 6 runs (101 atoms): 142 to 716 s each on 16 vCPUs (AMD EPYC, Intel Xeon).", "levels of the glass in the DFT code, once with HSE06 and twice with dielectric-dependent PBE0, 6 runs (101 atoms): 367 to 940 s each on 16 vCPUs (AMD EPYC, Intel Xeon).", "melt and quench of the insulator on the channel with PET-MAD, 10 runs (280 atoms): 668 to 1,831 s each on 16 vCPUs (AMD EPYC, Intel Xeon).", "r²SCAN relaxation of the stack in the DFT code, 10 runs (370 atoms): 425 to 1,279 s each on 16 vCPUs (Intel Xeon)."]}